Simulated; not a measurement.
{"formula": "GaTiSe3", "space_group": "Pnma", "property": "Bader charges", "method": {"name": "r²SCAN+rVV10, with Bader's analysis of the density", "program": "our DFT code", "known_error": "In our tests on over 100 crystals, our DFT code's and VASP's mean charges of an element differed by 0.01 e in the median, and by about 0.3 e at most, in perchlorates, where our DFT code's match a calculation with all the electrons."}, "notes": ["Sites are numbered by element in the order of the structure's list, and are given only where an element's atoms differ by 0.05 e or more.", "A Bader charge is not an oxidation state: in a salt it's usually smaller, and in an alloy it also counts how the atoms share the space.", "Our own script averages the atoms' charges, and gives any maximum of the density on a bond between two like atoms of a non-metal or metalloid to those atoms.", "The remaining notes are on the crystal's structure and ground state.", "r²SCAN+rVV10 can choose the wrong magnetic order, or give one to a crystal that really has none."], "caution": "The crystal's structure or ground state is in some doubt; see the notes after the results.", "structure": {"cell": {"a": 10.404, "b": 3.723, "c": 12.531}, "sites": [["Ga", "4c", 0.2081, 0.25, 0.2106], ["Ti", "4c", 0.4213, 0.25, 0.9025], ["Se", "4c", 0.2551, 0.25, 0.3961], ["Se", "4c", 0.4055, 0.25, 0.1043], ["Se", "4c", 0.4303, 0.25, 0.6798]], "relaxed_in": "r²SCAN+rVV10", "starting_structure": "a calculated one from the Open Quantum Materials Database"}, "values": {"mean_charges_e": {"Ga": 1.05, "Ti": 1.61, "Se": -0.89}, "charges_of_unlike_sites_e": {"Se1": -0.87, "Se2": -1.03, "Se3": -0.76}, "mean_basin_volumes_Å3": {"Ga": 14.2, "Ti": 10.5, "Se": 31.9}}, "ground_state": {"method": "r²SCAN+rVV10", "program": "our DFT code", "energy_above_hull_meV_per_atom": 58, "magnetic_order": "antiferromagnetic"}, "notes_on_the_results": {"notes": ["The remaining notes are on the crystal's structure and ground state.", "Calculated moments can open a gap as narrow as this crystal's in one that is really a metal, as r²SCAN's do in TaSe₂, though a real gap may also be wider."]}, "run_times": {"this_property": ["Our DFT code, r²SCAN+rVV10 single point with Bader charges (20 atoms, 84 k-points, spin-polarised): 87 s on 16 vCPUs (AMD EPYC)."]}}